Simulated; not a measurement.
{"formula": "RbKCuBr4", "space_group": "P2_1/m", "property": "relaxed structure and formation energy", "method": {"name": "r²SCAN+U+rVV10 (U = 3 eV on Cu)", "program": "dft", "known_error": "On oxides, oxysalts and halides of mono- and divalent Cu in our tests, each left out of the fit of its elements' energies, it missed measured formation enthalpies by 0.02 eV per atom on average. Its competing phases and elements may have used any of our builds. Put on one zero, their energies agreed within 0.13 meV per atom in nine of ten, but about one magnetic run in fifty ended in another state."}, "notes": ["A learned potential took the relaxation's first steps, and DFT finished it. No distortion of lower symmetry was looked for, except any that an order of spins or orbitals brings, so the crystal may be unstable against one.", "The hull is built from a list of measured and predicted phases of these elements, in the same method. Most of those were relaxed by a learned potential and then loosely by DFT, which in a few left the potential's cell as it was.", "The energies of the metals with a U, and of O₂, F₂ and Cl₂, each have a shift that is fitted to measured formation enthalpies.", "A label such as Br1 counts that element's sites, in the structure's order.", "The formation energy is relative to bcc Rb, bcc K, Cu's fitted energy and solid Br₂.", "Our list of phases has no other structure of this formula, so none was compared.", "Its gap is called direct or indirect in the zone of the magnetic cell, which is twice as large as the crystal's primitive cell and folds its bands.", "In our tests on five chlorides and bromides, the gap in r²SCAN with a U was up to 1.5 eV too narrow.", "r²SCAN+U+rVV10 can choose the wrong magnetic order, or give one to a crystal that really has none."], "caution": "Some of these results are doubtful; see the notes after them.", "values": {"formation_energy_eV_per_atom": -1.315, "energy_above_hull_meV_per_atom": 19, "band_gap_eV": 0.68, "gap_is_direct": false, "least_direct_gap_eV": 0.7, "density_g_per_cm3": 3.8, "volume_Å3_per_atom": 31.71, "magnetic_order": "antiferromagnetic", "kind_of_order_is_decided_in_this_method": true, "net_moment_μB_per_formula_unit": 0.0, "dimensions_of_bonding": 3, "is_polar": false, "nearest_neighbours_Å": {"Cu–Br": 2.35, "K–Br": 3.23, "Rb–Br": 3.42}, "neighbours": {"Rb": "8 Br (2 at 3.42, 4 at 3.51 and 2 at 3.54 Å)", "K": "8 Br at 3.23 to 3.58 Å [1 more Br at 4.22 Å]", "Cu": "4 Br (2 at 2.35 and 2 at 2.42 Å) [CuBr₄ tetrahedron, angles 96 to 114°]", "Br1": "1 Cu at 2.42 Å, 3 K (1 at 3.28 and 2 at 3.58 Å) and 1 Rb at 3.42 Å", "Br2": "1 Cu at 2.42 Å, 1 K at 3.23 Å and 3 Rb (1 at 3.42 and 2 at 3.51 Å)", "Br3": "1 Cu at 2.35 Å, 2 K at 3.38 Å and 2 Rb at 3.51 and 3.54 Å"}, "shortest_distances_of_other_pairs_Å": {"K–Cu": 3.87}, "lowest_mixture_of_other_formulas": [{"formula": "Rb3Cu2Br7", "space_group": "Ccce", "share_of_atoms": 0.571, "formation_energy_eV_per_atom": -1.231, "structure_is_by_analogy": true}, {"formula": "KCuBr3", "space_group": "P2_1/c", "share_of_atoms": 0.238, "formation_energy_eV_per_atom": -1.066, "structure_is_by_analogy": true}, {"formula": "KBr", "space_group": "Fm-3m", "share_of_atoms": 0.191, "formation_energy_eV_per_atom": -1.979, "structure_is_from": "the Materials Project"}], "energy_above_that_mixture_meV_per_atom": 19}, "structure": {"cell": {"a": 7.235, "b": 6.824, "c": 9.495, "beta": 108.74}, "sites": [["Rb", "2e", 0.201, 0.25, 0.4173], ["K", "2e", 0.27, 0.25, 0.9524], ["Cu", "2e", 0.706, 0.25, 0.7973], ["Br", "2e", 0.8836, 0.25, 0.0615], ["Br", "2e", 0.9142, 0.25, 0.6419], ["Br", "4f", 0.4761, 0.5055, 0.7361]], "relaxed_in": "r²SCAN+U+rVV10 (U = 3 eV on Cu)", "before_relaxation": {"source": "a calculated one from the Alexandria database", "space_group": "P2_1/m", "cell": {"a": 7.643, "b": 6.91, "c": 9.705, "beta": 107.89}, "sites": [["Rb", "2e", 0.2099, 0.25, 0.4263], ["K", "2e", 0.2564, 0.25, 0.9442], ["Cu", "2e", 0.7148, 0.25, 0.8043], ["Br", "2e", 0.8837, 0.25, 0.0603], ["Br", "2e", 0.9056, 0.25, 0.6425], ["Br", "4f", 0.4946, 0.5089, 0.746]]}}, "notes_on_the_results": {"notes": ["Occupations of the d shells' natural orbitals, out of 1 for each spin, with U = 3 eV on Cu: Cu, majority 1.00 × 4, 0.99 and minority 1.00 × 4, 0.60.", "The electrons with a U may settle in several states, and this is the lowest that a search found in this cell."]}, "run_times": {"relaxation_and_ground_state": ["The learned potential PET-MAD, first guess at the structure, which DFT may not use (14 atoms): 14 s on 4 vCPUs (Intel Xeon).", "r²SCAN+U+rVV10 single point, 3 runs (14 atoms): from 17 s to 42 s (both of those: 24 k-points, spin-polarised) on 4 vCPUs, summing to 87 s.", "r²SCAN+U+rVV10 single point, 17 runs (spin-polarised): from 9 s to 52 s (both of those: 14 atoms, 48 k-points, light settings) on 16 vCPUs (Intel Xeon), summing to 6.0 min.", "r²SCAN+U+rVV10 search for the lowest filling of the orbitals (14 atoms, 8 k-points, spin-polarised, light settings): 26 s on 4 vCPUs (AMD EPYC).", "r²SCAN+U+rVV10 search for the lowest filling of the orbitals (28 atoms, 4 k-points, spin-polarised, light settings): 24 s on 16 vCPUs (Intel Xeon).", "r²SCAN+U+rVV10 relaxation, 2 runs (spin-polarised, 7 steps): 39 s (14 atoms, 48 k-points) and 56 s (28 atoms, 24 k-points) on 16 vCPUs (Intel Xeon).", "r²SCAN+U+rVV10 single point with band energies, 3 runs (28 atoms, 48 k-points, spin-polarised): from 36 s (bands at 15 k-points) to 2.2 min (bands at 104 k-points) on 16 vCPUs (Intel Xeon), summing to 4.0 min.", "Together these used 3.4 vCPU-hours."]}}